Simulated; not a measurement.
{"formula": "Ca4SiN4", "space_group": "P2_1/c", "property": "lattice thermal conductivity", "of": {"temperature_K": 600}, "method": {"name": "the phonons' Boltzmann equation with three-phonon, four-phonon and isotope scattering, and wave-like tunnelling between branches, on forces from r²SCAN", "program": "The DFT code, phono3py 4.13 and FourPhonon 1.3, with our own scripts for the force constants", "known_error": "In our test of r²SCAN near 300 K on 7 crystals with such strongly damped phonons, it was typically a factor of 1.4 from the measured value, and mostly too low."}, "notes": ["The conductivity is a mean over directions, for the perfect lattice as it is at 0 K, whether or not that survives to this temperature.", "The force constants were fitted to the forces in 70 randomly displaced supercells, with Born charges found by perturbation theory with r²SCAN.", "The strongest bonds set the cubic forces' share, which says little of a loosely held atom.", "The carriers' medians are weighted by the heat that each mode carries, and that of the free path needn't be the product of the other two. These medians follow whichever modes still carry the heat, so more scattering can raise them.", "Branches are counted from the lowest at each wavevector.", "The phonons' mesh has 175 wavevectors, and a listed mode's share of the heat is that of all its equivalent wavevectors together. The modes nearest Γ also stand for the longer waves that the mesh misses, so their shares, and those of the lowest frequencies, depend on the mesh.", "Tunnelling between branches is in the conductivity, and is left out of the shares of the heat and of the medians.", "An element's sites are numbered in the order in which the structure lists them.", "Wavevectors q are in the reciprocal axes of the conventional cell.", "The remaining notes are on the crystal's structure and ground state.", "The gap in r²SCAN is typically 20 to 30% too narrow, by our tests."], "caution": "Some of these results are doubtful; see the notes after them.", "values": {"conductivity_W_per_m_K": 2.0, "conductivity_by_axis_W_per_m_K": {"a": 2.4, "b": 1.9, "c": 1.8}, "principal_conductivities_W_per_m_K": [1.8, 1.9, 2.5], "isotopically_pure_conductivity_W_per_m_K": 2.1, "conductivity_in_100_nm_grains_W_per_m_K": 1.8, "conductivity_by_axis_within_one_100_nm_grain_W_per_m_K": {"a": 2.1, "b": 1.7, "c": 1.6}, "frequency_below_which_heat_is_carried_in_100_nm_grains_cm-1": {"50%": 72, "90%": 263}, "percent_of_heat_by_the_lowest_three_branches_in_100_nm_grains": 60, "lattice_thermal_diffusivity_mm2_per_s": 0.79, "isochoric_heat_capacity_MJ_per_m3_K": 2.59, "heat_carriers": {"median_free_path_nm": 12, "median_speed_km_per_s": 4.1, "median_lifetime_ps": 2.4, "percent_of_heat_capacity_that_carries_half_the_heat": 0.41}, "frequency_below_which_heat_is_carried_cm-1": {"50%": 64, "90%": 242}, "percent_of_heat_by_frequency_cm-1": {"0 to 50": 33, "50 to 100": 39, "100 to 150": 10, "150 to 200": 5, "200 to 250": 5, "250 to 300": 3, "300 to 350": 1, "350 to 400": 1, "over 400": 5}, "percent_of_heat_by_branch": {"1": 20, "2": 26, "3": 20, "4": 3, "5": 3, "6": 2, "7 to 108": 25}, "modes_that_carry_the_most_heat": [{"branch": 3, "at": "q = (0, 1/7, 0)", "equivalent_wavevectors": 2, "frequency_cm-1": 61, "speed_km_per_s": 7.2, "lifetime_ps": 5.2, "percent_of_heat": 3.8}, {"branch": 3, "at": "q = (0, 0, 1/5)", "equivalent_wavevectors": 2, "frequency_cm-1": 48, "speed_km_per_s": 7.0, "lifetime_ps": 7.1, "percent_of_heat": 3.7}, {"branch": 2, "at": "q = (0, 1/7, 1/5)", "equivalent_wavevectors": 4, "frequency_cm-1": 49, "speed_km_per_s": 4.5, "lifetime_ps": 8.3, "percent_of_heat": 3.6}, {"branch": 3, "at": "q = (1/5, 0, 0)", "equivalent_wavevectors": 2, "frequency_cm-1": 63, "speed_km_per_s": 7.2, "lifetime_ps": 5.5, "percent_of_heat": 3.5}, {"branch": 2, "at": "q = (1/5, 0, −1/5)", "equivalent_wavevectors": 2, "frequency_cm-1": 33, "speed_km_per_s": 4.2, "lifetime_ps": 13, "percent_of_heat": 2.9}, {"branch": 2, "at": "q = (0, 1/7, 0)", "equivalent_wavevectors": 2, "frequency_cm-1": 38, "speed_km_per_s": 4.6, "lifetime_ps": 9.3, "percent_of_heat": 2.8}, {"branch": 1, "at": "q = (1/5, 0, −1/5)", "equivalent_wavevectors": 2, "frequency_cm-1": 30, "speed_km_per_s": 4.4, "lifetime_ps": 11, "percent_of_heat": 2.7}, {"branch": 2, "at": "q = (1/5, 0, 0)", "equivalent_wavevectors": 2, "frequency_cm-1": 40, "speed_km_per_s": 4.8, "lifetime_ps": 9.4, "percent_of_heat": 2.6}], "heat_capacity_weighted_anharmonic_linewidth_percent_of_frequency": 4.1, "cubic_forces_at_classical_thermal_displacements_percent_of_harmonic": 21, "four_phonon_percent_of_heat_carrying_phonons_scattering": 14, "tunnelling_percent_of_conductivity": 37}, "structure": {"cell": {"a": 9.138, "b": 5.958, "c": 10.952, "beta": 116.29}, "sites": [["Ca", "4e", 0.0459, 0.0805, 0.3787], ["Ca", "4e", 0.149, 0.0776, 0.154], ["Ca", "4e", 0.3548, 0.6514, 0.2317], ["Ca", "4e", 0.4194, 0.244, 0.4563], ["Si", "4e", 0.233, 0.6464, 0.4516], ["N", "4e", 0.0941, 0.7458, 0.5114], ["N", "4e", 0.1626, 0.0684, 0.8256], ["N", "4e", 0.3001, 0.621, 0.8885], ["N", "4e", 0.3984, 0.5306, 0.6047]], "relaxed_in": "r²SCAN", "starting_structure": "a measured one from the Crystallography Open Database"}, "ground_state": {"method": "r²SCAN", "program": "dft", "energy_above_hull_meV_per_atom": 0, "magnetic_order": "none"}, "notes_on_the_results": {"notes": ["The direction of the lowest principal value lies 3° from c.", "The conductivity would be 12% higher without four-phonon scattering, and unchanged in the relaxation-time approximation.", "Our own correction for the longest sound waves, which phono3py's mesh samples poorly, gives 12% of the conductivity.", "The grains' walls are taken to scatter every phonon. The conductivity in grains includes 0.75 W/(m K) of tunnelling, which was calculated again with the walls' scattering added to the modes' widths. The values by axis within one grain include tunnelling.", "Tunnelling isn't calculated again for the mean values without four-phonon scattering and with one isotope of each element, but is held at 0.75 W/(m K).", "By the fitted force constants, the lowest optical mode at Γ is 88 cm⁻¹, moving the atoms mostly along b, with 64% of its kinetic energy on Ca (25% on Ca2 and 20% on Ca1), 23% on N and 13% on Si; and the lowest mode of the waves that double the cell, at q = (0, 0, 1/2), is 50 cm⁻¹, moving the atoms mostly along b, with 65% of its kinetic energy on Ca (20% on Ca2 and 17% on Ca4), 23% on N and 11% on Si. A mode can be low because its atoms are heavy, so these shares needn't show which atom is held most loosely.", "At 600 K its phonons are strongly damped. Heat then also shifts their frequencies, which is left out, and can change the value by a third or more.", "A separate calculation of its harmonic spectrum, by frozen waves, found no imaginary mode at its own wavevectors.", "The remaining notes are on the crystal's structure and ground state.", "Learned potentials relaxed some other structures of this formula and put them higher, and DFT didn't calculate them, so one may still be lower."]}, "run_times": {"this_property": ["Drawing of randomly displaced supercells: 3 s on 4 vCPUs (AMD EPYC).", "r²SCAN single point, 74 runs: from 12 s (108 atoms, 3 k-points) to 1.7 min (180 atoms, 9 k-points) on 16 vCPUs (AMD EPYC), summing to 44 min.", "r²SCAN DFPT permittivity and Born charges with their ground state (36 atoms, 36 k-points, further k-points of its own for the field's response): 74 s on 16 vCPUs (AMD EPYC).", "phono3py and FourPhonon, phonon Boltzmann transport with three-phonon scattering and randomly sampled four-phonon processes, after a fit of force constants to given forces (36 atoms, 175 three-phonon q-points): 16 min on 16 vCPUs (AMD EPYC).", "Together these used 16 vCPU-hours."]}}